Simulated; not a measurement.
{"material": "amorphous Sc₀.₆Si₀.₄O₁.₇ on GaN", "family": "amorphous insulators on GaN and silicon carbide", "design": {"channel": "GaN", "host": "Sc", "guest": "Si", "share": 0.4, "nitrogen": 0}, "what": "one cell of amorphous Sc₀.₆Si₀.₄O₁.₇", "formula": "Sc24O68Si16", "method": "Quenched from the melt with the learned potential PET-MAD, which also gave the vibrations, and relaxed with its cell in r²SCAN (our DFT code). The gap with vibrations is from one snapshot, so its difference from the gap at rest is noisy. A gap is at Γ. It passes over one filled level for every 20 anions, and up to as many empty ones that are spread over fewer than ten atoms. The optical permittivity is from r²SCAN in VASP.", "check_against_measurements": {"summary": "Barriers for holes were compared with 18 photoemission values from three groups, mostly of simple oxides on GaN. A change of insulator within one group's values was 0.63 eV off, against 1.03 eV for predicting no change, but among the metal oxides alone it was hardly better than predicting no change. Barriers for electrons failed the same check (1.6 eV off, no better than no change), and oxynitrides, the interface's own dipole and the other properties are unchecked.", "properties": {"barrier for holes": {"bar": "missed, with an error in a change of 0.63 eV, where 0.5 was allowed and predicting no change gives 1.03", "least_change_taken_as_resolved": "0.65 eV"}}, "failed": {"barrier for electrons": "an error in a change of 1.63 eV, against a bar of 0.50 and 1.60 for predicting no change"}}, "known_limit": "Against 12 measured cases on GaN and SiC, ten of this method's conduction edges were within about 0.8 eV, as often high as low. MgO's was about 3 eV too low, and that of an oxide of Al and Ti 1.5 eV too high. So a change in the barrier for electrons between insulators was no better than predicting none.", "caveats": ["By our own rule, a cell is partly crystallised if its cations' strongest Bragg peak is over half a perfect crystal's. Glassy ones have 0.15 to 0.4 of it, and some lie between.", "The hybrid's gaps of these glasses can miss those of real films by about 2 eV either way. Silica's is 9.9 eV against a measured 8.9 (Afanas'ev and Stesmans, 2000), and MgO's barriers on GaN are 2.3 eV for holes and 0.1 for electrons, against a measured 1.2 and 2.8 (Supardan and colleagues, 2019)."], "quench_ps": 13.8, "partly_crystallised": false, "density_g_cm3": 2.754, "optical_permittivity_zz": 2.927, "gap_ev": {"r2scan": 4.571, "hse06": 5.856, "dielectric_dependent_pbe0": 7.615, "dielectric_dependent_pbe0_with_vibrations": 7.163}, "cations": {"Sc": {"anions_around": 5.583, "median_bond_angstrom": 2.101}, "Si": {"anions_around": 4.0, "median_bond_angstrom": 1.628}}, "largest_force_left_ev_angstrom": 0.039, "structure_from_learned_potential": {"lattice_angstrom": [[11.704, 0.0, 0.0], [0.0, 11.704, 0.0], [0.0, 0.0, 11.704]], "sites_fractional": [["O", 0.0376, 0.3253, 0.1499], ["O", 0.0957, 0.3476, 0.7075], ["Sc", 0.4031, 0.7803, 0.8673], ["O", 0.4135, 0.332, 0.3353], ["O", 0.3814, 0.842, 0.2507], ["O", 0.3187, 0.4828, 0.9802], ["O", 0.2711, 0.2628, 0.9882], ["O", 0.4273, 0.0983, 0.0434], ["O", 0.6423, 0.239, 0.1857], ["Sc", 0.6859, 0.6568, 0.6059], ["O", 0.7648, 0.869, 0.4149], ["Si", 0.2068, 0.4052, 0.6512], ["O", 0.2473, 0.8325, 0.7932], ["Si", 0.49, 0.8131, 0.6391], ["O", 0.0442, 0.9234, 0.7732], ["Si", 0.1383, 0.6497, 0.6085], ["O", 0.6649, 0.4995, 0.9578], ["Si", 0.9976, 0.2596, 0.6598], ["Si", 0.8735, 0.7994, 0.4522], ["O", 0.6767, 0.641, 0.7718], ["O", 0.0202, 0.4276, 0.9455], ["O", 0.1015, 0.2494, 0.3493], ["Si", 0.8035, 0.4501, 0.2706], ["Sc", 0.9892, 0.0065, 0.639], ["Si", 0.6279, 0.1228, 0.2598], ["Sc", 0.522, 0.4649, 0.4068], ["O", 0.9654, 0.7715, 0.3504], ["O", 0.239, 0.3511, 0.5286], ["Si", 0.7931, 0.3905, 0.6682], ["O", 0.6697, 0.4449, 0.3097], ["Sc", 0.3329, 0.7254, 0.4083], ["Sc", 0.2865, 0.9371, 0.6477], ["Si", 0.354, 0.5194, 0.1105], ["Sc", 0.1469, 0.3928, 0.0398], ["Sc", 0.5026, 0.0754, 0.7639], ["O", 0.6198, 0.8226, 0.5978], ["O", 0.0765, 0.7027, 0.7187], ["O", 0.4626, 0.8986, 0.7514], ["O", 0.0848, 0.7547, 0.9293], ["Sc", 0.6381, 0.3442, 0.8432], ["O", 0.9854, 0.8813, 0.0934], ["O", 0.3954, 0.8546, 0.0347], ["Si", 0.5974, 0.5843, 0.8684], ["Sc", 0.0427, 0.6313, 0.2877], ["O", 0.5129, 0.6733, 0.9289], ["O", 0.1179, 0.9952, 0.3276], ["O", 0.6453, 0.0878, 0.8664], ["Sc", 0.7522, 0.1238, 0.7301], ["Sc", 0.3897, 0.3503, 0.8899], ["O", 0.358, 0.5552, 0.4009], ["Sc", 0.392, 0.2506, 0.6116], ["O", 0.4813, 0.4934, 0.1549], ["O", 0.4855, 0.2486, 0.7749], ["Sc", 0.9018, 0.5226, 0.4899], ["O", 0.5297, 0.3116, 0.9872], ["O", 0.051, 0.5889, 0.5223], ["O", 0.7544, 0.4901, 0.5814], ["O", 0.6027, 0.0769, 0.635], ["Si", 0.0238, 0.3411, 0.2846], ["Sc", 0.2552, 0.4246, 0.359], ["O", 0.3463, 0.0917, 0.676], ["O", 0.404, 0.8536, 0.5367], ["O", 0.8871, 0.3472, 0.323], ["O", 0.8358, 0.6839, 0.5219], ["O", 0.8697, 0.5606, 0.3246], ["O", 0.4858, 0.1058, 0.2853], ["Sc", 0.4398, 0.5242, 0.6466], ["Sc", 0.6903, 0.986, 0.5108], ["O", 0.5188, 0.4822, 0.7999], ["O", 0.2541, 0.455, 0.1845], ["O", 0.1874, 0.8292, 0.1182], ["O", 0.7056, 0.2849, 0.6836], ["O", 0.6889, 0.0972, 0.3763], ["Sc", 0.105, 0.8547, 0.429], ["O", 0.1571, 0.9781, 0.55], ["Sc", 0.0976, 0.9849, 0.1605], ["Sc", 0.6203, 0.408, 0.1136], ["O", 0.0401, 0.6527, 0.1235], ["Sc", 0.1584, 0.1232, 0.4423], ["O", 0.226, 0.5452, 0.6497], ["Sc", 0.6247, 0.1635, 0.0191], ["O", 0.7977, 0.4481, 0.133], ["O", 0.5465, 0.5933, 0.5255], ["O", 0.049, 0.1676, 0.5714], ["O", 0.3005, 0.1883, 0.2071], ["Si", 0.1089, 0.8077, 0.8049], ["O", 0.2134, 0.7481, 0.546], ["O", 0.6306, 0.0272, 0.1521], ["Si", 0.3211, 0.7897, 0.1356], ["O", 0.08, 0.463, 0.3321], ["O", 0.3291, 0.6557, 0.1233], ["O", 0.9115, 0.355, 0.5982], ["O", 0.9652, 0.8694, 0.5329], ["Si", 0.3843, 0.1982, 0.3181], ["O", 0.8068, 0.4307, 0.7983], ["O", 0.8192, 0.0184, 0.6175], ["Sc", 0.859, 0.415, 0.9666], ["O", 0.3295, 0.1548, 0.4376], ["O", 0.4831, 0.3836, 0.5531], ["Sc", 0.4702, 0.9701, 0.1504], ["O", 0.1862, 0.7262, 0.3318], ["O", 0.3183, 0.3738, 0.7272], ["O", 0.9249, 0.1803, 0.7452], ["Si", 0.2997, 0.1542, 0.0697], ["O", 0.7463, 0.2763, 0.9637], ["O", 0.4412, 0.696, 0.6999], ["Si", 0.0635, 0.7726, 0.0634], ["O", 0.1988, 0.0635, 0.0581]]}, "structure_after_r2scan": {"lattice_angstrom": [[11.875, -0.214, -0.235], [-0.214, 11.673, 0.007], [-0.235, 0.007, 11.388]], "sites_fractional": [["O", 0.0157, 0.3291, 0.125], ["O", 0.107, 0.3401, 0.71], ["Sc", 0.3985, 0.7763, 0.8664], ["O", 0.4044, 0.3301, 0.3227], ["O", 0.3773, 0.8427, 0.2551], ["O", 0.3328, 0.4817, 0.9762], ["O", 0.2791, 0.2585, 0.9776], ["O", 0.4284, 0.0927, 0.0327], ["O", 0.6458, 0.2434, 0.1938], ["Sc", 0.6857, 0.664, 0.6122], ["O", 0.7558, 0.8695, 0.4114], ["Si", 0.2103, 0.4015, 0.646], ["O", 0.2434, 0.8255, 0.7944], ["Si", 0.4867, 0.8155, 0.6371], ["O", 0.0453, 0.9161, 0.7715], ["Si", 0.1409, 0.6497, 0.6034], ["O", 0.6538, 0.5067, 0.9685], ["Si", 0.9977, 0.2627, 0.6615], ["Si", 0.8675, 0.8076, 0.4478], ["O", 0.6716, 0.6527, 0.7815], ["O", 0.0389, 0.4295, 0.9291], ["O", 0.1063, 0.2471, 0.3211], ["Si", 0.8058, 0.4393, 0.2783], ["Sc", 0.9859, 0.0125, 0.6441], ["Si", 0.627, 0.1286, 0.2708], ["Sc", 0.5183, 0.4674, 0.3922], ["O", 0.9555, 0.7716, 0.3488], ["O", 0.2301, 0.3436, 0.5206], ["Si", 0.8015, 0.3978, 0.6887], ["O", 0.6739, 0.4398, 0.3145], ["Sc", 0.3262, 0.7293, 0.4079], ["Sc", 0.2837, 0.934, 0.6459], ["Si", 0.3586, 0.5194, 0.1124], ["Sc", 0.1571, 0.3837, 0.0268], ["Sc", 0.5055, 0.0742, 0.7685], ["O", 0.6151, 0.8257, 0.6005], ["O", 0.0725, 0.6939, 0.7121], ["O", 0.4595, 0.8968, 0.7527], ["O", 0.0786, 0.7437, 0.9275], ["Sc", 0.647, 0.3545, 0.853], ["O", 0.9881, 0.8797, 0.0873], ["O", 0.3903, 0.8526, 0.0345], ["Si", 0.5915, 0.59, 0.8733], ["Sc", 0.0362, 0.6291, 0.298], ["O", 0.506, 0.6731, 0.9329], ["O", 0.1174, 0.9991, 0.3211], ["O", 0.6459, 0.0796, 0.8761], ["Sc", 0.7537, 0.1233, 0.7448], ["Sc", 0.4013, 0.3506, 0.8859], ["O", 0.3507, 0.5564, 0.4065], ["Sc", 0.3962, 0.2478, 0.6099], ["O", 0.4822, 0.4995, 0.1738], ["O", 0.4924, 0.2494, 0.7729], ["Sc", 0.8966, 0.5392, 0.5121], ["O", 0.5387, 0.3116, 0.9918], ["O", 0.0547, 0.5953, 0.5043], ["O", 0.7579, 0.4995, 0.6044], ["O", 0.6072, 0.0773, 0.6413], ["Si", 0.0198, 0.3379, 0.2678], ["Sc", 0.2502, 0.4204, 0.3532], ["O", 0.3505, 0.0889, 0.6762], ["O", 0.4024, 0.8585, 0.5308], ["O", 0.89, 0.3337, 0.3153], ["O", 0.8358, 0.6963, 0.5317], ["O", 0.8721, 0.5488, 0.3411], ["O", 0.4865, 0.1108, 0.2911], ["Sc", 0.4431, 0.5233, 0.6338], ["Sc", 0.6893, 0.9833, 0.5196], ["O", 0.5204, 0.4839, 0.7956], ["O", 0.2567, 0.4471, 0.1753], ["O", 0.1856, 0.8255, 0.1165], ["O", 0.7154, 0.2885, 0.6976], ["O", 0.6895, 0.1042, 0.3911], ["Sc", 0.0989, 0.8623, 0.4262], ["O", 0.1548, 0.9877, 0.5514], ["Sc", 0.1034, 0.9872, 0.148], ["Sc", 0.6205, 0.417, 0.1203], ["O", 0.0281, 0.6508, 0.1281], ["Sc", 0.1529, 0.1309, 0.4401], ["O", 0.2225, 0.5427, 0.643], ["Sc", 0.6318, 0.1645, 0.0257], ["O", 0.7998, 0.4482, 0.1369], ["O", 0.5546, 0.5913, 0.5186], ["O", 0.0337, 0.1753, 0.5607], ["O", 0.2995, 0.1642, 0.1967], ["Si", 0.1063, 0.8002, 0.803], ["O", 0.2129, 0.7571, 0.5512], ["O", 0.6267, 0.03, 0.1629], ["Si", 0.3163, 0.7878, 0.1355], ["O", 0.0825, 0.4594, 0.3126], ["O", 0.3253, 0.653, 0.1267], ["O", 0.915, 0.3681, 0.6146], ["O", 0.9602, 0.8876, 0.5238], ["Si", 0.38, 0.1941, 0.3136], ["O", 0.8162, 0.4382, 0.8228], ["O", 0.8165, 0.0129, 0.6353], ["Sc", 0.8895, 0.3955, 0.9894], ["O", 0.3251, 0.1538, 0.4351], ["O", 0.4804, 0.3821, 0.541], ["Sc", 0.4676, 0.9722, 0.1539], ["O", 0.1776, 0.7324, 0.3328], ["O", 0.3267, 0.3755, 0.7185], ["O", 0.9323, 0.1818, 0.7522], ["Si", 0.3024, 0.1428, 0.0524], ["O", 0.755, 0.2715, 0.9674], ["O", 0.4373, 0.6942, 0.6907], ["Si", 0.0585, 0.7676, 0.0633], ["O", 0.1994, 0.0532, 0.029]]}, "run_times": ["r²SCAN and HSE06 on the channel's crystal in our DFT code (4 atoms): 11 s on 16 vCPUs (Intel Xeon).", "melt, quench and vibrations of the glass with PET-MAD, 6 runs (108 atoms): 976 to 2,361 s each on 4 vCPUs (AMD EPYC, Intel Xeon).", "r²SCAN relaxation of the glass in our DFT code, 6 runs (108 atoms): 105 to 557 s each on 16 vCPUs (AMD EPYC, Intel Xeon).", "levels of the glass in our DFT code, once with HSE06 and twice with dielectric-dependent PBE0, 6 runs (108 atoms): 223 to 431 s each on 16 vCPUs (AMD EPYC).", "melt and quench of the insulator on the channel with PET-MAD, 10 runs (293 atoms): 768 to 1,494 s each on 16 vCPUs (AMD EPYC, Intel Xeon).", "r²SCAN relaxation of the stack in our DFT code, 10 runs (383 atoms): 377 to 1,167 s each on 16 vCPUs (AMD EPYC, Intel Xeon)."]}